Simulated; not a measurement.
{"formula": "Ag2AuAlF6", "space_group": "C2/m", "property": "electric field gradients and quadrupole couplings", "method": {"name": "r²SCAN", "program": "dft", "known_error": "These runs use's own PAW data, which differ from the ground state's."}, "notes": ["The gradients are for atoms at rest. Vzz is the tensor's principal value of largest size. A coupling is the size of eQVzz/h, for the isotope's tabulated quadrupole moment Q (Stone, IAEA, INDC(NDS)-0833, 2021). A site's number counts its element's sites in the structure's order.", "Spin–orbit coupling is left out, which can move the gradients at and beside Au. In our tests it moved some heavy elements' by next to nothing, and Bi's in Bi₂Se₃ by over half.", "The remaining notes are on the crystal's structure and ground state.", "r²SCAN puts Cu's and Ag's filled d levels too high, so such a compound's gap is typically 1 to 2 eV too narrow, and can close."], "caution": "Some of these results are doubtful; see the notes after them.", "values": {"sites": {"Ag": {"Vzz_1e21_V_per_m2": -6.68, "asymmetry": 0.68}, "Au": {"Vzz_1e21_V_per_m2": 11.7, "asymmetry": 0.86, "Vzz_axis": "at 88° to its shortest bond (to F)", "isotope": "197Au", "quadrupole_coupling_size_MHz": 155, "highest_NQR_line_MHz": 86.6}, "Al": {"Vzz_1e21_V_per_m2": 2.29, "asymmetry": 0.03, "isotope": "27Al", "quadrupole_coupling_size_MHz": 8.12, "highest_NQR_line_MHz": 2.44}, "F1": {"Vzz_1e21_V_per_m2": 15.0, "asymmetry": 0.35}, "F2": {"Vzz_1e21_V_per_m2": 6.71, "asymmetry": 0.99}}}, "structure": {"cell": {"a": 6.937, "b": 8.334, "c": 5.043, "beta": 111.84}, "sites": [["Ag", "4g", 0, 0.1757, 0], ["Au", "2c", 0, 0, 0.5], ["Al", "2d", 0, 0.5, 0.5], ["F", "4i", 0.3141, 0, 0.6873], ["F", "8j", 0.149, 0.3477, 0.7383]], "relaxed_in": "r²SCAN", "starting_structure": "a calculated one from the Alexandria database"}, "ground_state": {"method": "r²SCAN", "program": "dft", "energy_above_hull_meV_per_atom": 47, "magnetic_order": "none"}, "notes_on_the_results": {"notes": ["By Löwdin's projections in the DFT code, Au's d orbitals hold 9.54 electrons, and dxy + dx²−y² − (dxz + dyz)/2 − dz² is −0.12, with z along the axis of Vzz. These counts move charge from anions to cations, so they compare only between sites with like neighbours, and to about 0.03 electron. A positive imbalance makes Vzz more positive, but uneven p orbitals, which aren't counted, often outweigh it.", "The gradient at Au is less sure than the known error says. Those of linear gold(I) were 11 to 38% too small, and those of square-planar gold(III) up to 1.9 mm/s off, most of all where the measured one is near zero.", "Where the asymmetry is near 1, Vzz's sign and axis say little."]}, "run_times": {"this_property": ["r²SCAN single point with electric field gradients (10 atoms, 288 k-points): 20 s on 4 vCPUs (Intel Xeon).", "r²SCAN single point (10 atoms, 288 k-points): 21 s on 4 vCPUs (AMD EPYC).", "Together these used 2.7 vCPU-minutes."]}}